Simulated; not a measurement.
{"formula": "HgZn3Se4", "space_group": "Pmn2_1", "property": "point defect", "of": {"defect": "Zn on Hg's site"}, "method": {"name": "HSE06 supercell at one k-point, with the atoms held where r²SCAN+rVV10 left them after a search in PBEsol, and corrected for its size", "program": "VASP 6.6.1, with our DFT code for the band gap and the permittivities, and pydefect 0.10.1 for the correction", "known_error": "This sort of defect wasn't checked systematically, but donors' levels deeper than 0.1 eV were 0.3 eV from measured ones on average, and anion vacancies' 0.5 eV."}, "notes": ["Charges from +2 to −2 were calculated, in a supercell of 48 atoms whose images lie 9.7 Å apart. There, at one mean-value k-point, away from Γ, VASP relaxed 15 defect structures with PBEsol, and then, with r²SCAN+rVV10, the best at each charge that the defect held. A relaxation stops, often at its first step in the second functional, once it is predicted to gain under 4 meV more in the first or 8 meV in the second, and that gain is counted. One that runs out of steps may have up to 50 meV left. The size correction (after Kumagai and Oba) uses a static permittivity of 10.9 to 11.7 by axis.", "An electron that might trap itself beside it wasn't sought. Only the nearest neighbours are listed, so longer bonds may be left out.", "The remaining notes are on the crystal's structure and ground state.", "Without spin–orbit coupling, a narrow gap in r²SCAN+rVV10 of a compound of Sb, Te, Hg or Tl can be too wide as well as too narrow."], "structure": {"cell": {"a": 8.127, "b": 7.031, "c": 6.69}, "sites": [["Hg", "2a", 0, 0.1651, 0], ["Zn", "2a", 0, 0.8261, 0.4948], ["Zn", "4b", 0.2495, 0.3357, 0.4927], ["Se", "2a", 0, 0.161, 0.3953], ["Se", "2a", 0, 0.8109, 0.86], ["Se", "4b", 0.2364, 0.6579, 0.3583]], "relaxed_in": "r²SCAN+rVV10", "starting_structure": "a calculated one from the Alexandria database"}, "values": {"host_band_gap_eV": 1.69, "stable_charges": [0], "transition_levels": []}, "ground_state": {"method": "r²SCAN+rVV10", "program": "our DFT code", "energy_above_hull_meV_per_atom": 15, "magnetic_order": "none"}, "notes_on_the_results": {"notes": ["VASP then ran HSE06 on one of the defect's structures and on the perfect cell, with the atoms held. Those are the states that were stable in r²SCAN or might become so, and the hybrid hasn't tested any other charge. The valence-band top is the perfect cell's highest level, moved by r²SCAN's step from its k-point to the true top, and the gap of 1.7 eV is HSE06's by our DFT code. These values leave out spin–orbit coupling, which narrows the ground state's gap by 0.10 eV.", "The defect is neutral at every Fermi level, with no level found in the gap. No positive state was found to be stable in the gap. No negative state was found to be stable in the gap.", "Counting from the valence-band top, the study from r²SCAN+rVV10's energies, in the same gap, has no level in the gap.", "At a charge of 0, it has 4 Se at 2.48 Å, where Hg had 4 Se at 2.65 Å."]}, "run_times": {"this_property": ["Our DFT code, r²SCAN single point, 2 runs (16 atoms): 26 s (36 k-points) and 62 s (96 k-points) on 4 vCPUs (Intel Xeon).", "Our DFT code, r²SCAN single point with band energies (16 atoms, 36 k-points, bands at 72 k-points): 19 s on 16 vCPUs (AMD EPYC).", "Our DFT code, r²SCAN single point with band energies, 2 runs (16 atoms): 12 s (36 k-points, bands at 5 k-points) and 51 s (54 k-points, bands at 4 k-points) on 4 vCPUs.", "Our DFT code, HSE06 single point (16 atoms, 54 k-points): 4.9 min on 16 vCPUs (AMD EPYC).", "Our DFT code, r²SCAN DFPT Γ-point phonons, permittivity and Born charges with their ground state (16 atoms, 72 k-points, 150-point k-mesh for the density and further k-points of its own for the field's response): 16 min on 4 vCPUs (Intel Xeon 6975P-C).", "pydefect, finite-size charge corrections, 12 runs: 2 to 3 s each on 4 vCPUs (AMD EPYC), summing to 31 s.", "Its runs, timed or not, include those on the perfect crystal, and the semilocal search for the defect's structures."]}}